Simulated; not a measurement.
{"property": "capture of carriers at a defect's level", "host": "crystalline InGaZnO₄, with Ga and Zn ordered in rows", "formula": "InGaZnO4", "space_group": "P2/m", "defect": "Sn on a site of Ga next to Zn on a site of Ga", "symbol": "Sn_Ga–Zn_Ga", "level": "(+1/0)", "series": ["Capture at the levels of Sn_Ga–Zn_Ga in crystalline InGaZnO₄, with Ga and Zn ordered in rows", "Capture at the (+1/0) level of Sn_Ga in crystalline InGaZnO₄, with Ga and Zn ordered in rows, alone and with a neighbouring defect", "Capture at the (+1/0) level of Zn_Ga in crystalline InGaZnO₄, with Ga and Zn ordered in rows, alone and with a neighbouring defect"], "method": "Every value is calculated by DFT, and not measured, in our plane-wave PAW DFT code. Each is under its method's name: the screened hybrid HSE06; DD-r²SCAN, which is r²SCAN with a share of 1/ε∞ = 0.247 of unscreened exact exchange; the middle-range hybrid HISS; or plain r²SCAN, whose gap is too narrow. The cell has 168 sites, on r²SCAN's lattice, with one mean-value k-point and smooth cutoffs centred on 510 eV (HSE06 and HISS) and 540 eV (DD-r²SCAN and r²SCAN). Each charge's start came from a search of many sites, shapes and spins in r²SCAN and HSE06, on an earlier build. HSE06 relaxed those starts. To find two states that a downhill path joins, one charge's structure is then given the other charge and relaxed. Each method relaxed both states at those spins, and followed each along the line through the minima, with closed shells kept unpolarised. Lower electronic states were searched for at both minima's structures, and not at the other points. The points take a looser SCF tolerance than the default, which moved a test's energy by under 0.2 meV. Where the carrier leaves its orbital on the defect, the difference of the two curves is extended as a straight line. Levels have Kumagai and Oba's correction (Phys. Rev. B 89, 195205), and count from that method's own band edges. The ions beyond the cell are added, as a second vibration that a point charge displaces, to the relaxation energies, Huang–Rhys factors, light, barriers and cross-sections. Cross-sections follow Alkauskas, Yan and Van de Walle (Phys. Rev. B 90, 075202), on each method's anharmonic curves. All take HSE06's electron–phonon coupling with the bands within 26 meV of the edge, uncorrected for the cell's charge, and a point charge's Sommerfeld factor at HSE06's harmonic mean mass. That analysis is by our own code. There is no spin–orbit coupling, dispersion term, vibrational entropy or narrowing of the gap by vibrations.", "lab_check": {"result": "This kind missed most of the marks that were set before it was compared with measurements. Only its levels passed. The figures are HSE06's, mostly for Si, Ge and GaN, and no gate oxide or silicon nitride was checked.", "levels": "Passed in HSE06 and DD-r²SCAN, and missed in the other two. 55 of 57 were found, and missed by 0.13 eV on average (10% of the gap), and by up to 0.67. DD-r²SCAN's missed by 0.13, HISS's by 0.18 and r²SCAN's by 0.28. Differences within a host missed by 0.14 eV, which is 90% of their mean size, though those over 0.2 eV had the right sign in 93% of pairs. The only three in oxides (Ga₂O₃ and ZnO) were all about 0.4 eV too shallow (34 to 71% of their depth). HSE06's gaps of GaN and AlN are 8% too narrow, and the other hybrids' 5 to 16% too wide. Oxides' gaps may be further off.", "relaxation_energies": "Missed. 20 were too large by 0.17 eV on average (53% of the measured mean), as an offset and not a factor, and the other hybrids' were larger still. In GaN about 0.07 eV of that comes from how the measured ones are defined. Changes within a host were good to 28%, and those over 0.1 eV had the right sign in 96% of pairs. Ten phonon energies were 37% too low, largely as they leave out the ions beyond the cell.", "light": "Missed. All 16 energies were too low, by 0.45 eV on average (17%; DD-r²SCAN's missed by 12% and HISS's by 11%) and by up to 1.3 in ZnO, though changes over 0.2 eV within a host all had the right sign. Ten widths in GaN were within 11% on average, but their order was unreliable.", "cross_sections": "Missed badly. 30 of 44 got a value. The 16 that release under three times their relaxation energy were off by a median factor of 10, and by up to 10⁵. The other 14 were off by a median factor of about 6,000, and by up to 10¹⁰ or more, nearly all too low, as were all 7 at attractive centres.", "barriers": "Missed. The cross-sections' own had a value for only 11, which missed by 0.02 eV on average, or as much as their size. Of the 16 classical barriers on the curves, 8 were under 0.1 eV, and the rest were 0.12 to 2.3 eV. So a high barrier or a small cross-section here doesn't show that the real capture is slow."}, "known_error": "A random sample, of 69 levels of 25 defects, was repeated in HSE06 in a cell about twice as large, at one k-point. In gaps over 2 eV the levels moved by 0.3% of the gap on average, the relaxation energies by 1.5% of their mean and the barriers by 5% of theirs. In narrower gaps those were 1.3%, 7% and 27%, the last mostly in a few cases. Cross-sections typically moved under twofold, but at worst by over 10⁵ (in Ge). By the later, fuller set of those repeats, about one in nine distances between the minima, and one in seven Huang–Rhys factors, moved by 10% or more. Searching 26 crossings in all coordinates changed their barriers by about 20% of their mean, and lowered 5 by over 0.1 eV. In a small cell, VASP's HSE06 repeated 172 sums of the two relaxation energies to 0.3% of their mean in the wider gaps, and to 0.5% in the narrower. In one more it ended in another electronic state, and was 55% higher. A barrier that rests on an extended curve is rough. Searching 61 defects again, with three times the random moves, found a lower state at 7 of their 183 stable charges (4%).", "definitions": "Q is the mass-weighted distance along the straight line from the higher charge's minimum (x = 0) to the lower's (x = 1). A charge's relaxation energy is its energy at the other's structure above its own minimum. Its phonon energy is from the cell's curvature along Q about that minimum, and its Huang–Rhys factor counts the phonons in its relaxation. A barrier on the curves is the least classical energy at which the two states meet, with the carrier at its band's edge. Tunnelling or a crossing off the line can make a real activation energy far lower, and a repulsive centre's field adds to it. Marcus's is (released − λ)²/4λ, for the mean relaxation energy λ, where the two are within twofold. A capture is inverted if it releases more than the final charge's relaxation energy. Light's energies are vertical ones, between the level and that band's edge. They're given where they lie in the gap and both charges keep the carrier on the defect, and don't show that it glows. A width is at half height, for a Gaussian. It takes one vibration along the line for all those in the cell, and so is narrower than they would give wherever soft and stiff ones both take part. A cross-section is for direct capture by many phonons alone, into one final structure, and is the coefficient over √(3kT/m), with the density-of-states mass. It leaves out capture through excited or hydrogen-like states, other vibrations, Auger capture and light, so a real one can be far larger. The carrier is taken to be in its band, though many oxides trap holes by themselves. A host's atom between the sites, with an empty site beside it, has sometimes just swung aside by about 1 Å, with its bonds whole. A small v is a vacancy.", "notes_with_values_in_HSE06_unless_they_name_another_method": ["Some of these results are doubtful; see the notes after them."], "band_gap_eV": {"HSE06": 3.02, "DD-r²SCAN": 4.08, "HISS": 4.04, "r²SCAN": 1.79}, "level_above_valence_band_eV": {"HSE06": 0.2, "DD-r²SCAN": 0.83, "HISS": 0.71, "r²SCAN": -0.1}, "distance_between_the_minima_u½Å": {"HSE06": 3.0, "DD-r²SCAN": 3.32, "HISS": 3.4, "r²SCAN": 0.67}, "longest_move_of_an_atom_Å": {"HSE06": 0.17, "DD-r²SCAN": 0.19, "HISS": 0.19, "r²SCAN": 0.04}, "part_of_each_relaxation_energy_from_ions_beyond_the_cell_eV": 0.26, "states": [{"charge": 1, "net_spin_μB": 1, "structure_in_HSE06": "One Sn lies on a 5-fold site of Ga, with 5 O at 1.97 to 2.06 Å. One Zn lies on a 5-fold site of Ga, with 5 O at 1.95 to 2.30 Å. Those two atoms are 3.14 Å apart.", "relaxation_is_a_rough_one_from_an_extended_curve_in": "HSE06, DD-r²SCAN, HISS and r²SCAN", "relaxation_energy_eV": {"HSE06": 0.61, "DD-r²SCAN": 0.95, "HISS": 1.12, "r²SCAN": 0.3}, "phonon_energy_meV": {"HSE06": 23, "DD-r²SCAN": 26, "HISS": 27, "r²SCAN": 27}, "Huang_Rhys_factor": {"HSE06": 19.0, "DD-r²SCAN": 31.0, "HISS": 36.0, "r²SCAN": 5.3}}, {"charge": 0, "net_spin_μB": 0, "structure_in_HSE06": "One Sn lies on a 5-fold site of Ga, with 5 O at 1.95 to 2.06 Å. One Zn lies on a 5-fold site of Ga, with 5 O at 1.98 to 2.39 Å. Those two atoms are 3.17 Å apart.", "relaxation_energy_eV": {"HSE06": 1.12, "DD-r²SCAN": 1.31, "HISS": 1.39, "r²SCAN": 0.32}, "phonon_energy_meV": {"HSE06": 30, "DD-r²SCAN": 30, "HISS": 30, "r²SCAN": 34}, "Huang_Rhys_factor": {"HSE06": 33.0, "DD-r²SCAN": 39.0, "HISS": 41.0, "r²SCAN": 5.6}}], "electron_capture": {"reaction": "Sn_Ga–Zn_Ga(+1) + e⁻ → Sn_Ga–Zn_Ga(0)", "centre": "attractive", "energy_released_eV": {"HSE06": 2.82, "DD-r²SCAN": 3.25, "HISS": 3.33, "r²SCAN": 1.89}, "Marcus's_barrier_eV": {"HSE06": 1.11, "DD-r²SCAN": 1.0, "HISS": 0.86, "r²SCAN": 1.98}, "emitted_light_eV": {"HSE06": 1.7, "DD-r²SCAN": 1.95, "HISS": 1.94, "r²SCAN": 1.56}, "its_width_at_0_K_eV": {"HSE06": 0.5, "DD-r²SCAN": 0.52, "HISS": 0.53, "r²SCAN": 0.34}, "doubts_on_the_cross_section": "The coupling along the line is very weak, as it is where symmetry forbids it, so other vibrations, or a band just past the edge, may carry the capture. An attractive centre often captures much faster through its hydrogen-like states.", "direct_multiphonon_cross_section_at_300_K_cm²": {"HSE06": "under 1e-24", "DD-r²SCAN": "under 1e-24", "HISS": "under 1e-24", "r²SCAN": "under 1e-24"}, "in_HSE06": {"coupling_eV_per_u½Å": 0.0002, "coupling_taken_at": "Sn_Ga–Zn_Ga(+1)", "Sommerfeld_factor_at_300_K": 6.9}}, "hole_capture": {"reaction": "Sn_Ga–Zn_Ga(0) + h⁺ → Sn_Ga–Zn_Ga(+1)", "centre": "neutral", "energy_released_eV": {"HSE06": 0.2, "DD-r²SCAN": 0.83, "HISS": 0.71, "r²SCAN": -0.1}, "barrier_rests_on_an_extended_curve_in": "HSE06, DD-r²SCAN and HISS", "barrier_on_the_curves_eV": {"DD-r²SCAN": 0.01, "HISS": 0.05}, "Marcus's_barrier_eV": {"HSE06": 0.13, "DD-r²SCAN": 0.02, "HISS": 0.06, "r²SCAN": 0.14}, "absorbed_light_that_frees_the_carrier_eV": {"HSE06": 1.32, "DD-r²SCAN": 2.14, "HISS": 2.11, "r²SCAN": 0.23}, "doubts_on_the_cross_section": "A value over 2.1e-14 cm² passes what s-wave scattering allows at 300 K, so it only shows that the capture is very fast.", "direct_multiphonon_cross_section_at_300_K_cm²": {"HSE06": 2.1e-15, "DD-r²SCAN": 5.7e-14, "HISS": 1.1e-14}, "its_range_among_the_hybrids_in_decades": 1.4, "in_HSE06": {"coupling_eV_per_u½Å": 0.038, "coupling_taken_at": "Sn_Ga–Zn_Ga(+1)", "Sommerfeld_factor_at_300_K": 1.0, "coefficient_at_300_K_cm³_per_s": 1.7e-08, "cross_section_cm²": {"150 K": 7.2e-16, "450 K": 3.6e-15}, "its_activation_energy_near_300_K_eV": 0.04}}, "agreement_between_methods": {"the_level_lies": {"in the gap's lower half": "HSE06, DD-r²SCAN and HISS", "outside the gap": "r²SCAN"}, "the_lower_barrier_on_the_curves_is": {"the hole's": "HSE06, DD-r²SCAN, HISS and r²SCAN"}, "the_electron's_capture_is": {"inverted": "HSE06, DD-r²SCAN, HISS and r²SCAN"}, "the_hole's_capture_is": {"not inverted": "HSE06, DD-r²SCAN, HISS and r²SCAN"}, "range_of_λ_among_the_hybrids_as_percent_of_its_mean": 36}, "atoms_in_HSE06": {"orbital_that_takes_the_carrier": "By Löwdin's projections at x = 0.5 and one k-point, which can make like atoms differ, it has 54% on O8 (mostly p), 6% on O9 (mostly p) and 6% on O10 (mostly p), and 5% on the half of the atoms that is furthest from the defect.", "bonds_and_near_distances_that_change_most_Å_from_+1_to_0": ["Zn2–O8 2.542 → 2.220", "O8–Zn1 2.108 → 1.988", "Zn2–O12 1.926 → 2.027", "O8–Zn3 2.062 → 1.964", "Ga1–O9 2.145 → 2.234", "Ga1–O8 1.940 → 1.853"], "columns": "atom | place at x = 0, in Å from the defect's middle | move to x = 1, in Å | moments at x = 0 and 1, in μB | Bader charges likewise", "nearest_atoms": ["Sn1 | -0.84 -0.42 1.26 | -0.01 -0.01 0.00 | 0.00 0.00 | 2.52 2.52", "Zn1 | 0.84 0.42 -1.26 | 0.00 0.14 0.03 | 0.01 0.00 | 1.36 1.35", "O1 | 0.79 0.53 -3.21 | 0.00 -0.01 0.00 | 0.02 0.00 | -1.31 -1.31", "O2 | 2.50 -0.53 -0.87 | -0.02 0.02 0.00 | 0.00 0.00 | -1.32 -1.33", "O3 | 0.83 0.61 1.03 | 0.01 -0.07 0.12 | 0.02 0.00 | -1.30 -1.32", "O4 | -2.54 0.61 1.14 | -0.01 0.00 0.01 | 0.00 0.00 | -1.33 -1.33", "O5 | -0.80 -2.40 1.16 | 0.00 -0.01 -0.02 | 0.00 0.00 | -1.33 -1.33", "O6 | -0.90 -0.47 -0.80 | 0.01 0.02 0.01 | 0.00 0.00 | -1.31 -1.32", "O7 | -0.85 -0.42 3.28 | -0.03 -0.02 0.01 | 0.00 0.00 | -1.32 -1.33", "O8 | 0.72 2.51 -1.03 | 0.02 -0.01 0.16 | 0.75 0.00 | -0.84 -1.33", "Zn2 | 0.85 2.51 1.51 | -0.02 0.00 -0.16 | 0.02 0.00 | 1.35 1.37", "Zn3 | 2.55 3.44 -1.22 | -0.09 -0.05 0.00 | 0.01 0.00 | 1.36 1.35", "Ga1 | -0.97 3.44 -1.19 | 0.11 -0.06 0.02 | 0.00 0.00 | 1.99 1.98", "O9 | -0.84 3.34 0.95 | -0.08 0.04 0.12 | 0.05 0.00 | -1.31 -1.34", "O10 | 2.41 3.35 -3.19 | 0.03 0.01 -0.03 | 0.04 0.00 | -1.29 -1.31", "O11 | 2.48 -0.39 3.36 | 0.03 -0.02 0.01 | 0.00 0.00 | -1.30 -1.30", "O12 | 0.85 2.47 3.44 | 0.00 0.00 -0.06 | 0.01 0.00 | -1.31 -1.30"]}, "curves_in_HSE06": {"columns": "x | Q in u½Å | the cell's energy in eV above its own minimum, of Sn_Ga–Zn_Ga(+1) | of Sn_Ga–Zn_Ga(0). Brackets mark a point that the curve leaves out, as one charge's electrons are changing their state there or before it, and a dash one that wasn't obtained.", "points": ["-1.91 | -5.74 | 2.604 | 6.381", "-1.42 | -4.28 | 1.406 | 4.580", "-0.96 | -2.88 | 0.614 | 3.081", "-0.53 | -1.60 | 0.181 | 1.942", "0.00 | 0.00 | 0.000 | 0.858", "0.25 | 0.75 | 0.032 | 0.492", "0.50 | 1.50 | 0.113 | 0.224", "0.75 | 2.25 | 0.206 | 0.057", "1.00 | 3.00 | (0.268) | 0.000", "1.39 | 4.18 | (0.446) | 0.152", "1.77 | 5.32 | (0.905) | 0.621", "2.14 | 6.41 | – | 1.431", "2.49 | 7.47 | – | 2.647"]}, "host_crystal": {"primitive_cell_Å": ["6.6346 0.0248 0.0275", "-1.6479 2.8543 0.0000", "1.6985 0.9806 8.6074"], "supercell_matrix": [[-2, -3, 1], [0, 3, -1], [-1, -3, -1]], "nearest_image_Å": 13.2, "means_over_directions_in_r²SCAN": {"optical_permittivity": 4.05, "static_permittivity": 11.9, "mean_longitudinal_optical_phonon_meV": 70}, "masses_of_one_band_and_valley_in_HSE06": {"electron": {"density_of_states": 0.25, "harmonic_mean": 0.25}, "hole": {"density_of_states": 2.1, "harmonic_mean": 1.7}}}, "notes_on_the_results": {"notes_with_values_in_HSE06_unless_they_name_another_method": ["In r²SCAN the level lies outside the gap, so one of the two charges would give up its carrier to a band.", "In r²SCAN the carrier's orbital reaches across much of the cell, so its values may depend on the cell's size."]}, "run_times": ["HSE06 relaxation and search for lower electronic states in our DFT code, 3 runs (168 atoms): 23 to 32 s each on one H100.", "HSE06 in our DFT code: both charges' relaxations, the points of both curves, and the searches for lower electronic states (168 atoms): 273 s on one H100.", "HSE06 relaxation of the perfect supercell, and band edges in the primitive cell, in our DFT code (168 atoms): 20 s on one H200.", "HSE06 electron–phonon couplings with the band edges in our DFT code (168 atoms): 168 s on one H100.", "DD-r²SCAN in our DFT code: both charges' relaxations, the points of both curves, and the searches for lower electronic states (168 atoms): 397 s on one H100.", "DD-r²SCAN relaxation of the perfect supercell, and band edges in the primitive cell, in our DFT code (168 atoms): 27 s on one H200.", "HISS in our DFT code: both charges' relaxations, the points of both curves, and the searches for lower electronic states (168 atoms): 352 s on one H100.", "HISS relaxation of the perfect supercell, and band edges in the primitive cell, in our DFT code (168 atoms): 41 s on one H200.", "r²SCAN in our DFT code: both charges' relaxations, the points of both curves, and the searches for lower electronic states (168 atoms): 1,089 s on 32 vCPUs (Intel Xeon 6975P-C).", "r²SCAN relaxation of the perfect supercell, and band edges in the primitive cell, in our DFT code (168 atoms): 18 s on 32 vCPUs (AMD EPYC)."]}